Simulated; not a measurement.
{"formula": "VNi6Pt", "space_group": "P-6m2", "property": "orbital make-up of the electronic states", "method": {"name": "r²SCAN, with Löwdin's projections of the states", "program": "our DFT code", "known_error": "In our tests on 61 crystals, our DFT code and VASP agreed within 0.05 eV on a centre and 1 point on a share nine times in ten, but another choice of orbitals often changes a share by 10 to 60% of itself, and typically moves a centre by 0.1 eV, or by 0.3 for an early metal's d and 0.7 for a metal's p."}, "notes": ["Our DFT code projects the states on free atoms' orbitals, made orthogonal by Löwdin's method, and our own script averages over energy, so counts and shares are approximate.", "A shell's centre is the mean energy of the middle 80% of its filled states, over all its element's atoms, and its marks are the means around their 10% and 90% points. Its count includes its share of the bonds, so a formally empty shell has one too.", "Energies are from the Fermi level, and states are counted down to −12 eV, or −17 for V 3d. A shell may have gaps between its marks, so its centre is a mean and needn't be a level. Weight in a distant band can pull a mark far out, and the centre too.", "Densities of states are of both spins, and are converged to about 5%, except beside narrow peaks and in dips. Those at the Fermi level are averaged over about 0.1 eV, so beside a steep edge they take in its tail.", "The rest of the states lies in shells that aren't named, such as most elements' outer s, or in no orbital, as between the atoms. Most metals' empty p shells aren't projected on, so their neighbours' counts and shares take in part of that weight.", "These states are calculated without spin–orbit coupling, which would split Pt 5d.", "The remaining notes are on the crystal's structure and ground state.", "r²SCAN can give a metal moments that are too large, or that the real one lacks, and can choose the wrong order."], "structure": {"cell": {"a": 5.053, "c": 4.107}, "sites": [["V", "1a", 0, 0, 0], ["Ni", "3j", 0.5036, 0.4964, 0], ["Ni", "3k", 0.8329, 0.1671, 0.5], ["Pt", "1d", "1/3", "2/3", 0.5]], "relaxed_in": "r²SCAN", "starting_structure": "a calculated one from the Alexandria database"}, "values": {"filled_shells": {"V 3d": {"electrons_per_atom": 3.9, "centre_eV": -2.6, "lower_mark_eV": -4.8, "upper_mark_eV": -0.7}, "Ni 3d": {"electrons_per_atom": 8.8, "centre_eV": -2.11, "lower_mark_eV": -4.1, "upper_mark_eV": -0.5}, "Pt 5d": {"electrons_per_atom": 9.0, "centre_eV": -4.35, "lower_mark_eV": -5.9, "upper_mark_eV": -1.0}}, "states_at_the_fermi_level_per_eV_per_atom": 1.07, "mean_states_per_eV_per_atom_in_ranges_from_the_fermi_level": {"−1.5 to 0 eV": 1.67, "−0.3 to 0 eV": 1.26, "0 to 0.3 eV": 1.06, "0 to 1.5 eV": 0.93}, "shares_at_the_fermi_level_percent": {"Ni 3d": 66, "V 3d": 15, "Pt 5d": 11, "the rest": 8}, "states_at_the_fermi_level_per_eV_per_atom_of_its_element": {"V 3d": 1.31, "Ni 3d": 0.94, "Pt 5d": 0.91}}, "ground_state": {"method": "r²SCAN", "program": "our DFT code", "energy_above_hull_meV_per_atom": 112, "magnetic_order": "ferrimagnetic"}, "notes_on_the_results": {"notes": ["Within 1.5 eV of the Fermi level the density of states, per eV and atom and averaged over about 0.1 eV, is highest (2.58) at the lower end of that range. Within 1.5 eV of the Fermi level it is lowest (0.46) at the upper end of that range."]}, "run_times": {"this_property": ["Our DFT code, r²SCAN single point with density of states, 2 runs (8 atoms, 3,600-point k-mesh for the density of states, spin-polarised): 63 s (576 k-points) and 1.8 min (1,872 k-points) on 16 vCPUs."]}}